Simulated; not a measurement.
{"formula": "LaNbN2", "space_group": "Pnma", "property": "orbital make-up of the electronic states", "method": {"name": "r²SCAN, with Löwdin's projections of the states", "program": "our DFT code", "known_error": "In our tests on 61 crystals, our DFT code and VASP agreed within 0.05 eV on a centre and 1 point on a share nine times in ten, but another choice of orbitals often changes a share by 10 to 60% of itself, and typically moves a centre by 0.1 eV, or by 0.3 for an early metal's d and 0.7 for a metal's p."}, "notes": ["Our DFT code projects the states on free atoms' orbitals, made orthogonal by Löwdin's method, and our own script averages over energy, so counts and shares are approximate.", "A shell's centre is the mean energy of the middle 80% of its filled states, over all its element's atoms, and its marks are the means around their 10% and 90% points. Its count includes its share of the bonds, so a formally empty shell has one too.", "What a shell has below the lowest energy that is counted, as in the 2s bands of N, O and F, is left out, so its count can be short.", "Energies are from the Fermi level, and states are counted down to −12 eV. A shell may have gaps between its marks, so its centre is a mean and needn't be a level. Weight in a distant band can pull a mark far out, and the centre too.", "Densities of states are of both spins, and are converged to about 5%, except beside narrow peaks and in dips. Those at the Fermi level are averaged over about 0.1 eV, so beside a steep edge they take in its tail.", "The rest of the states lies in shells that aren't named, such as most elements' outer s, or in no orbital, as between the atoms. Most metals' empty p shells aren't projected on, so their neighbours' counts and shares take in part of that weight.", "The d shell of La is wide enough to take in part of the neighbours' states, so its weight in the filled states and at the Fermi level can be too high.", "The f shell of La is empty in the free atom, so its count is mixed in from other states, and its weight in the filled states and at the Fermi level depends much on the projection."], "structure": {"cell": {"a": 5.901, "b": 3.451, "c": 11.101}, "sites": [["La", "4c", 0.0789, 0.25, 0.1375], ["Nb", "4c", 0.4235, 0.25, 0.8914], ["N", "4c", 0.1652, 0.25, 0.7517], ["N", "4c", 0.2119, 0.25, 0.4823]], "relaxed_in": "r²SCAN", "starting_structure": "a calculated one from the Alexandria database"}, "values": {"filled_shells": {"La 5d": {"electrons_per_atom": 1.7, "centre_eV": -3.3, "lower_mark_eV": -5.6, "upper_mark_eV": -0.5}, "La 4f": {"electrons_per_atom": 0.2, "centre_eV": -2.58, "lower_mark_eV": -5.2, "upper_mark_eV": -0.3}, "Nb 4d": {"electrons_per_atom": 3.3, "centre_eV": -3.62, "lower_mark_eV": -5.7, "upper_mark_eV": -0.5}, "N 2p": {"electrons_per_atom": 3.9, "centre_eV": -4.29, "lower_mark_eV": -5.7, "upper_mark_eV": -2.7}}, "states_at_the_fermi_level_per_eV_per_atom": 0.31, "mean_states_per_eV_per_atom_in_ranges_from_the_fermi_level": {"−1.5 to 0 eV": 0.33, "−0.3 to 0 eV": 0.3, "0 to 0.3 eV": 0.37, "0 to 1.5 eV": 0.4}, "shares_at_the_fermi_level_percent": {"Nb 4d": 56, "La 5d": 17, "N 2p": 17, "La 4f": 7, "the rest": 4}, "states_at_the_fermi_level_per_eV_per_atom_of_its_element": {"La 5d": 0.21, "La 4f": 0.085, "Nb 4d": 0.69, "N 2p": 0.1}}, "ground_state": {"method": "r²SCAN", "program": "our DFT code", "energy_above_hull_meV_per_atom": 11, "magnetic_order": "none"}, "notes_on_the_results": {"notes": ["Within 1.5 eV of the Fermi level the density of states, per eV and atom and averaged over about 0.1 eV, is highest (0.58) at +0.95 eV. Unaveraged, it is under 0.002, as in a gap or a very light band, from about −2.03 to −1.48 eV."]}, "run_times": {"this_property": ["Our DFT code, r²SCAN single point with density of states (16 atoms, 240 k-points, 1,254-point k-mesh for the density of states): 36 s on 16 vCPUs (AMD EPYC)."]}}